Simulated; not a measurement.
{"formula": "Na3GeSe3", "space_group": "P2_1/c", "property": "band gap", "method": {"name": "HSE06, without phonons or spin–orbit coupling, but for the values that name the coupling", "program": "dft", "known_error": "In our tests on 150 semiconductors to which it gave 1 to 4 eV, HSE06 missed the measured gap by 0.3 eV on average, and was up to about 1 eV too narrow in ionic ones."}, "notes": ["HSE06's band edges were sought on its k-mesh, at points where the ground state's bands lie at or near their edges, and where its own levels pointed to a narrower gap. So a place that symmetry doesn't fix is usually taken from those bands, and is only rough.", "Coordinates of k are in the reciprocal axes of the conventional cell."], "caution": "The crystal's structure or ground state is in some doubt; see the notes after the results.", "values": {"band_gap_eV": 2.91, "gap_type": "indirect", "valence_top_at": "zone-boundary point k = (0.5, 0, 0)", "conduction_bottom_at": "near k = (0.09, 0, −0.26)", "least_direct_gap_eV": 2.94, "least_direct_gap_at": "zone-boundary point k = (0.5, 0, 0)", "band_gap_with_spin_orbit_eV": 2.88}, "structure": {"cell": {"a": 8.354, "b": 11.822, "c": 8.163, "beta": 119.55}, "sites": [["Na", "4e", 0.0028, 0.1632, 0.0216], ["Na", "4e", 0.2313, 0.063, 0.517], ["Na", "4e", 0.4656, 0.7241, 0.2088], ["Ge", "4e", 0.3407, 0.0092, 0.9635], ["Se", "4e", 0.161, 0.6211, 0.2253], ["Se", "4e", 0.2516, 0.1975, 0.8661], ["Se", "4e", 0.3335, 0.5316, 0.7411]], "relaxed_in": "r²SCAN+rVV10", "starting_structure": "a calculated one from the Materials Project"}, "ground_state": {"method": "r²SCAN+rVV10", "program": "dft", "energy_above_hull_meV_per_atom": 0, "band_gap_eV": 2.39, "magnetic_order": "none"}, "notes_on_the_results": {"notes": ["The gap with spin–orbit coupling is HSE06's, less the 0.03 eV that the coupling takes from the gap in r²SCAN on this structure.", "The remaining notes are on the crystal's structure and ground state.", "Learned potentials relaxed some other structures of this formula and put them higher, and DFT didn't calculate them, so one may still be lower."]}, "run_times": {"this_property": ["HSE06 single point with band energies (28 atoms, 18 k-points, bands at 8 k-points): 47 s on 32 vCPUs (AMD EPYC).", "r²SCAN single point (28 atoms, 20 k-points): 26 s on 4 vCPUs (AMD EPYC).", "r²SCAN single point (28 atoms, 60 k-points): 21 s on 16 vCPUs (AMD EPYC).", "r²SCAN single point with band energies, 4 runs (28 atoms, 20 k-points): from 15 s (bands at 10 k-points) to 36 s (bands at 69 k-points) on 16 vCPUs (AMD EPYC), summing to 86 s.", "r²SCAN+SOC single point with band energies (28 atoms, 20 k-points, with a search for the band edges over many further k-points): 54 s on 16 vCPUs (AMD EPYC).", "Together these used 70 vCPU-minutes.", "Of these, the runs added for a study of the band edges with spin–orbit coupling (methods run: r²SCAN, r²SCAN+SOC) used 45 vCPU-minutes.", "A calculation may also rest on runs that weren't added for it."]}}